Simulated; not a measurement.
{"formula": "InU3O10", "space_group": "P-1", "property": "refractive index and optical absorption", "method": {"name": "r²SCAN+U by independent particles, moved to HSE06's gap, without excitons, local fields, phonons or spin–orbit coupling", "program": "dft", "known_error": "We have no test on magnets, and in our tests on 54 other crystals with direct gaps over 1.2 eV, it missed the refractive index measured below the gap by 3% on average."}, "notes": ["Spin–orbit coupling, which is left out, splits a partly filled f shell, and may change the gap and this spectrum markedly.", "The onsets share the error of HSE06's gap. We have no test on such magnets, and in our tests on four magnetic dioxides of actinides HSE06 missed the measured gap by 0.3 eV on average.", "The remaining notes are on the crystal's structure and ground state.", "The ground state's moments on uranium are the spins alone, without the orbital moments that spin–orbit coupling brings. The real moments on uranium, and their order, may be quite different, or they may vanish.", "In our tests on UO₂, CeO₂ and CeF₃, the gap in r²SCAN+U was about 1 to 3 eV too narrow (against the measured gaps in Chen and Kaltsoyannis, J. Phys. Chem. C 126, 11426, 2022; Lukens et al., Chemical Science, 2023; and Itoh et al., Journal of Luminescence, 2009).", "With spin–orbit coupling a gap in r²SCAN+U is usually too narrow, so it needn't be nearer the real one than the gap without.", "r²SCAN+U can choose the wrong magnetic order, or give one to a crystal that really has none."], "caution": "Some of these results are doubtful; see the notes after them.", "values": {"refractive_index_at_long_wavelengths": 2.07, "electronic_permittivity": 4.27, "refractive_index_at_589_nm": 2.13, "refractive_index_at_589_nm_by_polarisation": {"at 48° from a": 2.09, "at 42° from b": 2.12, "at 31° from c": 2.19}, "birefringence_at_long_wavelengths": 0.086, "birefringence_at_589_nm": 0.101, "abbe_number": null, "onset_of_direct_absorption_at_1_per_μm_eV": 2.76, "onset_above_band_gap_eV": 0.02, "onset_of_direct_absorption_at_10_per_μm_eV": 4.22, "direct_absorption_at_589_nm_per_μm": 0, "efficiency_of_an_ideal_solar_cell_0.5_μm_thick_by_direct_absorption_percent": 2.0}, "structure": {"cell": {"a": 5.646, "b": 5.654, "c": 7.712, "alpha": 70.74, "beta": 70.46, "gamma": 72.93}, "sites": [["In", "1a", 0, 0, 0], ["U", "1b", 0, 0, 0.5], ["U", "2i", 0.4693, 0.5419, 0.2381], ["O", "2i", 0.1085, 0.8962, 0.2509], ["O", "2i", 0.2378, 0.3208, 0.3537], ["O", "2i", 0.3024, 0.2393, 0.8621], ["O", "2i", 0.3089, 0.6813, 0.9599], ["O", "2i", 0.3171, 0.7041, 0.5399]], "relaxed_in": "r²SCAN+U (U = 1 eV on uranium)", "starting_structure": "a guess, made by putting other elements into another crystal's structure, and relaxing or resizing it with learned potentials"}, "ground_state": {"method": "r²SCAN+U", "program": "dft", "energy_above_hull_meV_per_atom": 0, "magnetic_order": "antiferromagnetic", "kind_of_order_is_decided_in_this_method": false}, "notes_on_the_results": {"notes": ["Every transition is moved up by 1.39 eV, which makes the least direct gap 2.75 eV, as in HSE06. That is also its band gap, to within 0.02 eV.", "The transition across r²SCAN+U's least direct gap is forbidden or nearly so: its Kane energy 2|p|²/m is under 0.01 eV. No transition at that point up to 3.0 eV higher has a mean Kane energy of 1 eV.", "Some polarisation reaches 1 per μm at 2.75 eV, but from 3.15 to 3.98 eV none does, and only at 4.06 eV do they all. The first polarisation lies at 50° from b and the last at 25° from a, 81° apart. In between, the strongest absorption falls back to 0.00 per μm, at 3.66 eV.", "Up to 10 eV, the mean ε₂, smoothed by 0.1 eV, has peaks of 3.3 at 4.8 eV, 4.4 at 7.9 eV and 3.7 at 9.7 eV.", "The mean index rises by 0.0565 from 656 to 486 nm, for an Abbe number of 20.0, which doesn't count, since the crystal absorbs at or near those wavelengths.", "Sunlight (AM1.5G) offers 3.6 mA/cm² above the band gap of 2.74 eV, of which a film 500 nm thick on a mirror, with no reflection at its front, absorbs 0.9. With only the radiative loss of a perfect absorber with that gap, a film's efficiency would be 2.0%. That is as uncertain as the absorption near the edge.", "The shift exceeds the gap that it corrects, so the strength of the absorption near the edge is uncertain. Where that absorption is strong, the index is uncertain too, even at long wavelengths. In a magnet one shift for all transitions is crude, and those within an ion's own shell, which colour many such crystals, are missing. With uranium, spin–orbit coupling could lower the edge by anything from almost nothing to about 1.2 eV, and no value from this spectrum is corrected for that. If p, d or f levels of uranium form a band edge, spin–orbit coupling mixes them, which can brighten a weak or forbidden transition, though not one that parity forbids, and can shrink the spread between polarisations. r²SCAN+U misplaces the f levels of uranium, so the transitions from or to them are unreliable.", "A weaker band lies below the main absorption, and the onset at 1 per μm may be either's.", "The remaining notes are on the crystal's structure and ground state.", "The magnetic order is undecided, since the lowest states are too close to rank with confidence."]}, "run_times": {"this_property": ["HSE06 single point with band energies, 2 runs (28 atoms, 20 k-points, bands at 7 k-points, spin-polarised): 13 to 18 min each on 16 vCPUs.", "PBEsol+U single point, 2 runs (28 atoms, 6 k-points, spin-polarised): 60 to 77 s each on 4 vCPUs (Intel Xeon).", "PBEsol+U search for the lowest filling of the orbitals (28 atoms, 6 k-points, spin-polarised, light settings): 3.5 min on 4 vCPUs (Intel Xeon).", "r²SCAN+U single point with independent-particle optics, 2 runs (28 atoms, 96 k-points, spin-polarised): 4.6 min (1 k-point for the optics, 109 empty bands) and 96 min (161 empty bands, k·p interpolation between the k-points) on 16 vCPUs.", "Together these used 36 vCPU-hours."]}}